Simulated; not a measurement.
{"formula": "Sb", "space_group": "R-3m", "property": "relaxed structure and ground state", "method": {"name": "revPBE", "program": "dft", "in_general": "The crystal is relaxed with density functional theory in a plane-wave PAW code, using revPBE, a GGA functional, with spin. DFT starts from a learned potential's guess (PET-MAD or PET-OMat) where that lies near the starting structure, and from the starting structure too where the guess goes far. A few collinear magnetic orders are tried wherever a moment survives, and the relaxation keeps the starting symmetry unless such an order lowers it. All this is at 0 K, for perfectly ordered crystals, without zero-point energy, spin–orbit coupling, a Hubbard U or long-range dispersion forces."}, "structure": {"cell": {"a": 4.392, "c": 11.822}, "sites": [["Sb", "6c", 0, 0, 0.2311]], "relaxed_in": "revPBE", "starting_structure": "a measured one from the Crystallography Open Database", "before_relaxation": {"space_group": "R-3m", "cell": {"a": 4.308, "c": 11.274}, "sites": [["Sb", "6c", 0, 0, 0.2335]]}}, "values": {"volume_Å3_per_atom": 32.91, "density_g_per_cm3": 6.14, "formation_energy_eV_per_atom": 0.004, "band_gap_eV": 0.0, "magnetic_order": "none"}, "measured": ["Measured at 299 K: a = 4.308 Å and c = 11.274 Å (Schiferl and Barrett, Journal of Applied Crystallography, 1969; COD 9009655). The relaxed volume is 9.0% larger. In the measured cell, the relaxed fractional coordinates put every atom within 0.03 Å of its measured place."], "notes_on_the_results": {"notes": ["Relaxed Sb: space group R-3m, 2 atoms in the primitive cell, 32.91 Å³ per atom, 6.14 g/cm³", "Neighbours: Sb has 6 Sb (3 at 2.96 and 3 at 3.50 Å) [octahedron, uneven bonds, angles 78 to 96°].", "The strongest bonds, judged by their lengths, form layers, and the shortest contact between those is Sb–Sb at 3.50 Å.", "Formation energy: 0.004 eV per atom, from rhombohedral Sb (space group R-3m).", "Magnetism: no moments survive from a start with parallel spins.", "Band gap (revPBE): none, as the valence and conduction bands overlap, by at least 0.36 eV. The density of states at the Fermi level, averaged over about 0.1 eV, is 0.09 per eV per atom."]}, "run_times": {"this_calculation": ["revPBE single point (2 atoms, 162 k-points, spin-polarised): 2 s on 4 vCPUs (Intel Xeon).", "revPBE relaxation, 3 runs (2 atoms): from 8 s (320 k-points, 8 steps) to 30 s (15×15×15 k-mesh, 5 steps) on 4 vCPUs (Intel Xeon), summing to 58 s.", "revPBE single point with band energies, 4 runs (2 atoms, 9×9×9 k-mesh): from 2 s (bands at 27 k-points) to 13 s (bands at 1,173 k-points) on 4 vCPUs (Intel Xeon), summing to 23 s.", "Together these used 5.5 vCPU-minutes."]}}